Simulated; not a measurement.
{"formula": "La4SiBiTe2", "space_group": "P2/m", "property": "orbital make-up of the electronic states", "method": {"name": "r²SCAN+rVV10, with Löwdin's projections of the states", "program": "our DFT code", "known_error": "In our tests on 61 crystals, our DFT code and VASP agreed within 0.05 eV on a centre and 1 point on a share nine times in ten, but another choice of orbitals often changes a share by 10 to 60% of itself, and typically moves a centre by 0.1 eV, or by 0.3 for an early metal's d and 0.7 for a metal's p."}, "notes": ["Our DFT code projects the states on free atoms' orbitals, made orthogonal by Löwdin's method, and our own script averages over energy, so counts and shares are approximate.", "A shell's centre is the mean energy of the middle 80% of its filled states, over all its element's atoms, and its marks are the means around their 10% and 90% points. Its count includes its share of the bonds, so a formally empty shell has one too.", "Densities of states are of both spins, and are converged to about 5%, except beside narrow peaks and in dips. Those at the Fermi level are averaged over about 0.1 eV, so beside a steep edge they take in its tail.", "The rest of the states lies in shells that aren't named, such as most elements' outer s, or in no orbital, as between the atoms. Most metals' empty p shells aren't projected on, so their neighbours' counts and shares take in part of that weight.", "The d shell of La is wide enough to take in part of the neighbours' states, so its weight in the filled states and at the Fermi level can be too high.", "The f shell of La is empty in the free atom, so its count is mixed in from other states, and its weight in the filled states and at the Fermi level depends much on the projection.", "These states are calculated without spin–orbit coupling, which would split Bi 6p and Te 5p."], "structure": {"cell": {"a": 7.922, "b": 4.551, "c": 7.934, "beta": 109.25}, "sites": [["La", "2m", 0.2367, 0, 0.7595], ["La", "2n", 0.23, 0.5, 0.2314], ["Si", "1a", 0, 0, 0], ["Bi", "1f", 0, 0.5, 0.5], ["Te", "1e", 0.5, 0.5, 0], ["Te", "1g", 0.5, 0, 0.5]], "relaxed_in": "r²SCAN+rVV10", "starting_structure": "a calculated one from the Alexandria database"}, "values": {"filled_shells": {"La 5d": {"electrons_per_atom": 2.0, "centre_eV": null, "lower_mark_eV": null, "upper_mark_eV": -0.8}, "La 4f": {"electrons_per_atom": 0.2, "centre_eV": -1.87, "lower_mark_eV": -4.3, "upper_mark_eV": -0.5}, "Si 3p": {"electrons_per_atom": 3.1, "centre_eV": -1.33, "lower_mark_eV": -2.1, "upper_mark_eV": -1.0}, "Bi 6s": {"electrons_per_atom": 1.5, "centre_eV": -10.73, "lower_mark_eV": -10.8, "upper_mark_eV": -10.7}, "Bi 6p": {"electrons_per_atom": 3.6, "centre_eV": -2.16, "lower_mark_eV": -3.2, "upper_mark_eV": -1.6}, "Te 5s": {"electrons_per_atom": 1.6, "centre_eV": -11.83, "lower_mark_eV": -12.1, "upper_mark_eV": -11.5}, "Te 5p": {"electrons_per_atom": 4.5, "centre_eV": -3.59, "lower_mark_eV": -4.3, "upper_mark_eV": -2.5}}, "states_at_the_fermi_level_per_eV_per_atom": 0.31, "mean_states_per_eV_per_atom_in_ranges_from_the_fermi_level": {"−1.5 to 0 eV": 0.53, "−0.3 to 0 eV": 0.25, "0 to 0.3 eV": 0.45, "0 to 1.5 eV": 0.84}, "shares_at_the_fermi_level_percent": {"La 5d": 74, "La 4f": 10, "Te 5p": 4, "Si 3p": 4, "Bi 6p": 3, "the rest": 4}, "states_at_the_fermi_level_per_eV_per_atom_of_its_element": {"La 5d": 0.45, "La 4f": 0.063, "Si 3p": 0.1, "Bi 6s": 0.001, "Bi 6p": 0.072, "Te 5s": 0.002, "Te 5p": 0.053}}, "ground_state": {"method": "r²SCAN+rVV10", "program": "our DFT code", "energy_above_hull_meV_per_atom": 19, "magnetic_order": "none"}, "notes_on_the_results": {"notes": ["Part of La 5d lies far down, among the s bands, which pull its lower mark down to −7.4 eV, and can pull its centre too, which comes out at −2.55 eV, so neither is given as a value.", "Energies are from the Fermi level, and states are counted down to −12 eV, or −17 for La 5d, Si 3p, Bi 6s, Bi 6p, Te 5s and Te 5p. A shell may have gaps between its marks, so its centre is a mean and needn't be a level. Weight in a distant band can pull a mark far out, and the centre too.", "Within 1.5 eV of the Fermi level the density of states, per eV and atom and averaged over about 0.1 eV, is highest (2.60) at the upper end of that range. Within 1.5 eV of the Fermi level it is lowest (0.055) at −0.75 eV."]}, "run_times": {"this_property": ["Our DFT code, r²SCAN+rVV10 single point with density of states (8 atoms, 200 k-points, 1,215-point k-mesh for the density of states): 44 s on 16 vCPUs (AMD EPYC)."]}}